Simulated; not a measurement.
{"formula": "SnP4O11", "space_group": "Cmce", "property": "orbital make-up of the electronic states", "method": {"name": "r²SCAN, with Löwdin's projections of the states", "program": "our DFT code", "known_error": "In our tests on 61 crystals, our DFT code and VASP agreed within 0.05 eV on a centre and 1 point on a share nine times in ten, but another choice of orbitals often changes a share by 10 to 60% of itself, and typically moves a centre by 0.1 eV, or by 0.3 for an early metal's d and 0.7 for a metal's p."}, "notes": ["Our DFT code projects the states on free atoms' orbitals, made orthogonal by Löwdin's method, and our own script averages over energy, so counts and shares are approximate.", "A shell's centre is the mean energy of the middle 80% of its filled states, over all its element's atoms, and its marks are the means around their 10% and 90% points. Its count includes its share of the bonds, so a formally empty shell has one too.", "Energies are from the valence-band top, and states are counted down to −12 eV, or −17 for Sn 5s. A shell may have gaps between its marks, so its centre is a mean and needn't be a level. Weight in a distant band can pull a mark far out, and the centre too.", "The shares of the highest filled and the lowest empty state are means over any states that are degenerate with them. Those within 0.3 eV can differ, since a flatter band nearby can outweigh that state.", "These states are calculated without spin–orbit coupling, which would split Sn 5p.", "The remaining notes are on the crystal's structure and ground state.", "The gap in r²SCAN is typically 20 to 30% too narrow, by our tests."], "caution": "Some of these results are doubtful; see the notes after them.", "values": {"filled_shells": {"Sn 5s": {"electrons_per_atom": 1.8, "centre_eV": -2.49, "lower_mark_eV": -8.0, "upper_mark_eV": -0.1}, "Sn 5p": {"electrons_per_atom": 0.9, "centre_eV": -4.49, "lower_mark_eV": -7.2, "upper_mark_eV": -0.3}, "P 3p": {"electrons_per_atom": 1.1, "centre_eV": -6.75, "lower_mark_eV": -10.6, "upper_mark_eV": -2.6}, "O 2p": {"electrons_per_atom": 4.8, "centre_eV": -4.11, "lower_mark_eV": -8.3, "upper_mark_eV": -1.6}}, "shares_within_0.3_eV_of_the_valence_band_top_percent": {"Sn 5s": 50, "O 2p": 31, "Sn 5p": 7, "P 3p": 3, "the rest": 9}, "shares_within_0.3_eV_of_the_conduction_band_bottom_percent": {"Sn 5p": 48, "O 2p": 7, "P 3p": 3, "Sn 5s": 1, "the rest": 42}, "shares_of_the_highest_filled_state_percent": {"Sn 5s": 48, "O 2p": 35, "Sn 5p": 7, "P 3p": 2, "the rest": 8}, "shares_of_the_lowest_empty_state_percent": {"Sn 5p": 50, "O 2p": 6, "P 3p": 2, "the rest": 42}}, "structure": {"cell": {"a": 13.176, "b": 12.466, "c": 12.106}, "sites": [["Sn", "8f", 0, 0.2175, 0.0155], ["P", "8d", 0.2041, 0, 0], ["P", "8f", 0, 0.0601, 0.2708], ["P", "16g", 0.1642, 0.0837, 0.6718], ["O", "8e", 0.25, 0.3689, 0.25], ["O", "8f", 0, 0.0887, 0.3881], ["O", "8f", 0, 0.139, 0.1794], ["O", "16g", 0.095, 0.0215, 0.7555], ["O", "16g", 0.1159, 0.1703, 0.6101], ["O", "16g", 0.1524, 0.1046, 0.9951], ["O", "16g", 0.2157, 0.0074, 0.3967]], "relaxed_in": "r²SCAN", "starting_structure": "a calculated one from the Materials Project"}, "ground_state": {"method": "r²SCAN", "program": "our DFT code", "energy_above_hull_meV_per_atom": 25, "magnetic_order": "none"}, "notes_on_the_results": {"notes": ["What a shell has below the lowest energy that is counted, as in the 2s bands of N, O and F, is left out, so its count can be short. That limit may run through a band here, so the marks and centres of P 3p may depend on it.", "The rest of the states lies in shells that aren't named, such as most elements' outer s, or in no orbital, as between the atoms. At the conduction-band bottom it is so large that the named shells are a poor description.", "The remaining notes are on the crystal's structure and ground state.", "The crystal's relaxation began in space group P2_1/c with 64 atoms in the primitive cell, and ended within 0.03 Å of the higher symmetry of space group Cmce."]}, "run_times": {"this_property": ["Our DFT code, r²SCAN single point with density of states (64 atoms, 3×3×3 k-mesh, 180-point k-mesh for the density of states): 2.9 min on 16 vCPUs (AMD EPYC)."]}}